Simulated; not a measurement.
{"material": "amorphous SiO₂/largely crystalline HfO₂ with an oxide layer of 50% La and 50% W, at 10.9×10¹⁴ cations/cm²", "family": "thinner and thicker dipole layers between amorphous silica and largely crystalline hafnia", "design": {"dopant": "W", "codopant": "La", "share": 50, "cations": 12}, "added_cations_1e14_per_cm2": {"La": 5.44, "W": 5.44}, "method": "Learned potentials made this structure. NEP89 quenched the two films, and PET-MAD relaxed them, and then, with every mass set to 25 u, melted the middle of the stack at 5000 K, held it at 3200 K for 4.5 ps, cooled it to 1400 K in 9 ps and then to 100 K, and relaxed it. r²SCAN at 500 eV (PAW, Γ point, dipole correction) then relaxed it for up to 12 steps, towards 0.12 eV/Å. Atoms tagged 0 stayed where the potentials put them, and those tagged 2 moved as one body. The undoped stacks' and crystalline oxides' values were calculated beforehand in the DFT code, with the same PAW files. A threshold shift is the vacuum step of a blank, which is the same stack with a layer of HfO₂, less this stack's. The blank's layer has as many cations as this one. What HSE06 adds to the blank is taken from a blank with eight. No cell was tested for whether bonds still join the silica to the hafnia.", "check_against_measurements": "At this dose the method failed its check. With La, Al and Y, mean shifts from the blank were 0.37 V off, where predicting no shift gives 0.29, though the three came out in the measured order. From the stack with no layer, which wasn't the check's zero, they were 0.20 V off. The measured values were interpolated or scaled from other doses, and the other elements and quantities are unchecked at this one. Measured with La alone, in other stacks: −55 mV for each 10¹⁴/cm² (Suarez-Segovia et al., IEEE Electron Device Letters), and −0.35 V from a cap of unknown dose (Sato et al., VLSI Symposium 2008). No measured shift was compared for W.", "limits": "There is no silicon channel, gate metal or fixed charge, and the layer was put at the interface by hand. The potentials have no explicit long-range electrostatics. PET-MAD's energies favour large dipoles more than r²SCAN's do, so it probably exaggerates differences between layers. The slab's free faces can set its gap. The melt's height is fixed by an assumed volume for each oxide, which the added thickness mostly repeats.", "note": "This is one small glass. Its step scatters from glass to glass by 0.6 to 1.2 V, depending on the layer, so only the mean of many is a prediction. A state's shares are as the DFT code divides it among the atoms, and another division would give other shares.", "zero_of_the_shifts": "The blank only adds HfO₂ to HfO₂, which should shift nothing, yet its vacuum step lies 0.41 ± 0.05 V from that of the stack with no layer, for an unknown cause. So the zero of these shifts is unsure by about that much, and those from the blank were mostly more negative than the measured ones.", "threshold_shift_of_all_cells_V": {"mean": -0.725, "standard_error": 0.071, "cells": 125, "mean_from_the_stack_with_no_layer": -0.318}, "r2SCAN": {"vacuum_step_hafnia_less_silica_eV": -0.529, "slab_gap_eV": 3.253, "highest_filled_state_shares": {"Si": 0.0, "O": 0.93, "Hf": 0.04, "La": 0.02, "W": 0.0}, "lowest_empty_state_shares": {"Si": 0.02, "O": 0.39, "Hf": 0.0, "La": 0.02, "W": 0.56}, "threshold_shift_V": -1.135, "largest_force_left_eV_per_angstrom": 0.111, "dopants": {"La": {"effective_coordination_number": 5.43, "oxygen_bond_angstrom": 2.426, "share_of_its_oxygens_on_Si": 0.09, "share_of_its_oxygens_on_Hf": 0.44}, "W": {"effective_coordination_number": 4.52, "oxygen_bond_angstrom": 1.845, "share_of_its_oxygens_on_Si": 0.15, "share_of_its_oxygens_on_Hf": 0.19}}, "Si_O_Si_bridges": 45, "oxygens_on_one_Si": 6, "O_O_bonds": 0}, "structure_from_the_learned_potentials": {"cell_angstrom": [10.5, 10.5, 32.0], "elements": "Si O O Si O O O O O O O O O O Si O O O O Si O Si O Si O O O Si O O Si O Si Si O O O O O Si O O Si Si Si Si Si O O O O O O Si Si O O O Si Si Si Si O O O O O O Si Si O O O O O Hf O O Hf Hf O O O Hf Hf O Hf O Hf O O Hf O O O O O O O O O O Hf Hf O Hf O Hf Hf Hf O O Hf O O O O O O O O Hf O O O O O O Hf O O Hf O Hf Hf O Hf O Hf Hf Hf O O O O La O O W O W La O O La W W O O O La O O W W O O O O O O O O O O O O O O O La La O", "tags": "011000001100101101111111010100100110011011101011111001101100001100000110122221121212221222111222221221211121111121112211121121211222111122212122111111111111111111111111111111111111111", "positions_angstrom": [[5.218, 5.362, 8.014], [8.829, 5.496, 12.64], [7.88, 3.838, 9.242], [4.324, 3.213, 6.125], [1.137, 1.319, 5.941], [6.629, 0.207, 6.143], [0.399, 10.289, 8.095], [4.559, 6.758, 7.455], [2.269, 3.772, 10.308], [1.308, 1.382, 9.932], [2.836, 3.386, 5.483], [2.194, 7.564, 6.671], [1.037, 9.199, 10.131], [7.838, 1.337, 8.261], [1.326, 2.879, 9.348], [9.408, 5.911, 10.09], [4.456, 1.588, 6.254], [9.024, 9.004, 9.798], [5.694, 3.908, 11.904], [8.765, 1.434, 12.146], [5.196, 5.352, 9.646], [4.477, 9.739, 9.417], [5.55, 8.833, 10.212], [5.874, 2.263, 11.861], [0.028, 6.51, 5.523], [9.224, 10.357, 12.174], [10.154, 7.907, 7.676], [9.871, 6.156, 11.647], [5.563, 3.87, 5.249], [4.366, 4.037, 7.548], [0.478, 3.013, 13.841], [4.326, 9.26, 6.302], [7.028, 4.199, 5.951], [9.272, 4.668, 9.062], [9.986, 7.77, 11.924], [3.38, 8.829, 8.667], [7.637, 2.713, 6.159], [5.65, 6.668, 11.834], [4.653, 1.382, 12.414], [1.472, 2.885, 6.22], [0.918, 5.638, 11.808], [7.518, 8.443, 11.943], [5.942, 8.251, 11.674], [0.607, 7.782, 6.353], [2.093, 4.52, 11.733], [0.201, 0.11, 6.474], [8.974, 8.934, 11.438], [3.505, 5.3, 11.878], [0.925, 1.643, 14.689], [7.246, 1.78, 12.672], [3.484, 10.431, 10.495], [1.792, 2.91, 7.811], [9.182, 0.542, 6.162], [5.027, 5.262, 11.279], [7.651, 2.254, 9.558], [9.522, 5.233, 7.572], [6.212, 2.0, 10.268], [9.807, 2.403, 12.88], [10.381, 8.952, 8.908], [7.81, 1.194, 6.659], [5.103, 0.162, 6.695], [3.623, 8.076, 7.242], [10.386, 3.565, 9.412], [8.792, 1.764, 10.575], [5.194, 0.178, 8.303], [0.514, 9.245, 5.638], [6.644, 5.122, 7.246], [0.252, 3.848, 5.746], [9.777, 5.136, 5.985], [1.826, 0.045, 10.644], [1.766, 3.478, 12.938], [8.309, 4.967, 5.263], [5.574, 4.732, 21.183], [5.467, 8.498, 24.926], [5.468, 5.779, 24.742], [1.97, 7.034, 26.324], [1.97, 5.78, 24.742], [8.886, 2.213, 20.878], [9.02, 6.057, 22.615], [5.465, 1.778, 26.315], [7.103, 9.863, 23.096], [3.715, 0.485, 26.68], [1.914, 9.49, 21.107], [7.216, 9.616, 25.212], [0.218, 4.371, 25.229], [1.964, 3.253, 24.933], [3.738, 8.482, 21.308], [7.214, 2.925, 26.749], [8.964, 1.778, 26.318], [8.967, 3.256, 24.937], [0.157, 4.634, 22.974], [3.913, 3.429, 21.4], [7.276, 1.838, 22.863], [7.216, 8.18, 26.746], [1.96, 0.53, 24.728], [8.971, 5.784, 24.748], [8.964, 0.531, 24.729], [1.969, 8.5, 24.925], [0.349, 7.137, 22.537], [0.215, 2.925, 26.751], [5.465, 0.527, 24.728], [7.243, 4.608, 23.124], [3.717, 4.368, 25.222], [1.882, 0.4, 22.576], [0.521, 1.835, 22.059], [5.537, 6.074, 22.701], [3.719, 8.182, 26.744], [2.0, 5.856, 22.557], [7.232, 3.315, 21.474], [0.006, 3.614, 20.895], [7.29, 7.169, 22.958], [5.557, 2.153, 21.041], [5.468, 7.032, 26.324], [8.681, 4.759, 21.029], [5.642, 7.345, 21.048], [3.767, 9.806, 23.024], [7.214, 0.484, 26.685], [3.72, 5.737, 26.697], [8.786, 7.373, 20.928], [3.514, 1.762, 22.441], [3.984, 3.471, 19.282], [3.718, 9.616, 25.208], [8.833, 6.274, 17.655], [3.788, 4.596, 23.089], [7.218, 5.737, 26.702], [0.901, 9.332, 15.545], [8.968, 8.503, 24.934], [0.146, 10.017, 23.16], [9.135, 0.846, 22.546], [5.468, 3.252, 24.93], [0.225, 5.737, 26.705], [1.964, 1.778, 26.316], [9.918, 7.099, 15.285], [5.459, 0.73, 22.591], [7.252, 8.662, 21.485], [8.818, 10.025, 21.103], [0.219, 9.618, 25.21], [0.212, 0.483, 26.685], [8.97, 7.035, 26.33], [0.429, 7.727, 20.54], [7.217, 4.37, 25.227], [3.724, 7.1, 22.83], [3.715, 2.926, 26.746], [0.222, 8.181, 26.744], [6.861, 3.59, 19.242], [7.106, 6.042, 19.336], [5.407, 2.811, 16.992], [10.344, 0.991, 17.182], [5.033, 6.015, 15.935], [5.319, 9.246, 12.815], [5.481, 2.479, 18.656], [8.318, 5.235, 14.766], [5.849, 4.78, 14.957], [7.027, 8.869, 19.263], [1.985, 5.024, 18.62], [9.881, 7.578, 17.065], [5.437, 9.814, 18.744], [5.467, 9.922, 21.036], [4.408, 7.562, 15.176], [4.146, 8.66, 19.193], [8.925, 0.118, 18.877], [5.487, 6.022, 17.688], [2.082, 4.27, 21.17], [10.458, 0.345, 15.554], [3.574, 10.234, 13.01], [4.366, 0.849, 18.863], [6.929, 7.034, 15.511], [8.857, 0.262, 14.814], [8.817, 9.087, 16.8], [5.601, 9.603, 17.0], [10.434, 4.136, 14.814], [1.894, 0.335, 12.256], [3.615, 0.147, 14.655], [1.152, 6.964, 17.184], [2.84, 8.597, 13.105], [6.754, 0.955, 18.748], [0.624, 3.334, 19.093], [3.301, 5.425, 16.088], [0.298, 5.837, 19.985], [2.402, 6.968, 20.72], [2.0, 7.179, 14.897], [6.759, 9.103, 15.07], [10.311, 8.561, 18.771]]}, "structure_after_r2SCAN": {"cell_angstrom": [10.5, 10.5, 32.0], "elements": "Si O O Si O O O O O O O O O O Si O O O O Si O Si O Si O O O Si O O Si O Si Si O O O O O Si O O Si Si Si Si Si O O O O O O Si Si O O O Si Si Si Si O O O O O O Si Si O O O O O Hf O O Hf Hf O O O Hf Hf O Hf O Hf O O Hf O O O O O O O O O O Hf Hf O Hf O Hf Hf Hf O O Hf O O O O O O O O Hf O O O O O O Hf O O Hf O Hf Hf O Hf O Hf Hf Hf O O O O La O O W O W La O O La W W O O O La O O W W O O O O O O O O O O O O O O O La La O", "tags": "011000001100101101111111010100100110011011101011111001101100001100000110122221121212221222111222221221211121111121112211121121211222111122212122111111111111111111111111111111111111111", "positions_angstrom": [[5.218, 5.362, 8.014], [9.046, 5.521, 12.739], [7.92, 3.824, 9.23], [4.324, 3.213, 6.125], [1.137, 1.319, 5.941], [6.629, 0.207, 6.143], [0.399, 10.289, 8.095], [4.559, 6.758, 7.455], [2.37, 3.728, 10.279], [1.336, 1.371, 9.923], [2.836, 3.386, 5.483], [2.194, 7.564, 6.671], [1.062, 9.194, 10.112], [7.838, 1.337, 8.261], [1.363, 2.877, 9.357], [9.379, 5.915, 10.105], [4.456, 1.588, 6.254], [9.03, 9.025, 9.788], [5.794, 3.943, 11.899], [8.825, 1.426, 12.146], [5.237, 5.362, 9.64], [4.501, 9.719, 9.408], [5.598, 8.807, 10.152], [5.945, 2.302, 11.865], [0.028, 6.51, 5.523], [9.245, 10.339, 12.179], [10.154, 7.907, 7.676], [9.968, 6.158, 11.627], [5.563, 3.87, 5.249], [4.366, 4.037, 7.548], [0.573, 2.942, 13.815], [4.326, 9.26, 6.302], [7.028, 4.199, 5.951], [9.3, 4.673, 9.075], [10.064, 7.779, 11.873], [3.38, 8.829, 8.667], [7.637, 2.713, 6.159], [5.657, 6.709, 11.83], [4.688, 1.456, 12.411], [1.472, 2.885, 6.22], [1.006, 5.627, 11.624], [7.579, 8.394, 11.905], [6.002, 8.273, 11.633], [0.607, 7.782, 6.353], [2.162, 4.506, 11.691], [0.201, 0.11, 6.474], [9.024, 8.923, 11.427], [3.574, 5.269, 11.866], [1.03, 1.568, 14.619], [7.293, 1.748, 12.674], [3.526, 10.42, 10.497], [1.792, 2.91, 7.811], [9.182, 0.542, 6.162], [5.087, 5.28, 11.278], [7.688, 2.248, 9.564], [9.522, 5.233, 7.572], [6.25, 2.007, 10.277], [9.889, 2.389, 12.836], [10.381, 8.952, 8.908], [7.81, 1.194, 6.659], [5.103, 0.162, 6.695], [3.623, 8.076, 7.242], [10.438, 3.597, 9.439], [8.83, 1.747, 10.57], [5.194, 0.178, 8.303], [0.514, 9.245, 5.638], [6.644, 5.122, 7.246], [0.252, 3.848, 5.746], [9.777, 5.136, 5.985], [1.856, 0.035, 10.633], [1.813, 3.469, 12.884], [8.309, 4.967, 5.263], [6.224, 4.943, 21.357], [6.113, 8.716, 25.097], [6.114, 5.997, 24.912], [2.616, 7.252, 26.494], [2.616, 5.998, 24.912], [9.532, 2.399, 21.049], [9.656, 6.267, 22.792], [6.111, 1.996, 26.486], [7.757, 10.088, 23.263], [4.361, 0.703, 26.85], [2.558, 9.707, 21.277], [7.862, 9.834, 25.383], [0.864, 4.589, 25.4], [2.61, 3.471, 25.104], [4.378, 8.693, 21.467], [7.86, 3.144, 26.92], [9.61, 1.996, 26.488], [9.613, 3.475, 25.107], [0.807, 4.849, 23.142], [4.552, 3.652, 21.557], [7.915, 2.057, 23.035], [7.862, 8.398, 26.916], [2.606, 0.748, 24.899], [9.617, 6.002, 24.918], [9.61, 0.749, 24.899], [2.615, 8.718, 25.096], [0.985, 7.339, 22.693], [0.861, 3.143, 26.922], [6.111, 0.745, 24.898], [7.889, 4.825, 23.292], [4.363, 4.586, 25.393], [2.528, 0.61, 22.752], [1.163, 2.04, 22.238], [6.18, 6.288, 22.872], [4.365, 8.4, 26.915], [2.651, 6.082, 22.728], [7.876, 3.52, 21.644], [0.657, 3.807, 21.095], [7.93, 7.391, 23.133], [6.192, 2.372, 21.221], [6.114, 7.25, 26.495], [9.34, 4.955, 21.21], [6.289, 7.557, 21.222], [4.409, 10.026, 23.19], [7.86, 0.702, 26.855], [4.366, 5.955, 26.867], [9.417, 7.568, 21.101], [4.139, 1.979, 22.58], [4.645, 3.709, 19.438], [4.364, 9.835, 25.379], [9.385, 6.676, 17.791], [4.436, 4.806, 23.252], [7.864, 5.955, 26.873], [1.314, 9.613, 15.946], [9.614, 8.721, 25.105], [0.795, 10.228, 23.335], [9.77, 1.041, 22.735], [6.114, 3.47, 25.101], [0.871, 5.956, 26.876], [2.61, 1.996, 26.487], [10.544, 7.35, 15.48], [6.09, 0.945, 22.756], [7.897, 8.885, 21.657], [9.49, 10.213, 21.3], [0.865, 9.836, 25.381], [0.858, 0.702, 26.856], [9.616, 7.253, 26.501], [1.052, 7.956, 20.709], [7.863, 4.589, 25.398], [4.369, 7.322, 23.002], [4.361, 3.144, 26.916], [0.868, 8.399, 26.914], [7.502, 3.798, 19.408], [7.771, 6.273, 19.535], [6.106, 2.936, 17.146], [10.439, 1.503, 17.128], [5.725, 6.441, 16.064], [5.442, 9.386, 12.694], [6.122, 2.68, 18.828], [8.888, 5.572, 14.962], [6.45, 5.1, 15.17], [7.673, 9.099, 19.443], [2.602, 5.246, 18.793], [10.517, 7.932, 17.239], [6.097, 10.037, 18.914], [6.112, 10.139, 21.214], [4.984, 8.0, 15.256], [4.796, 8.885, 19.364], [9.605, 0.462, 19.106], [6.224, 6.401, 17.789], [2.722, 4.503, 21.332], [10.571, 0.433, 15.738], [3.666, 10.288, 12.94], [5.002, 1.075, 19.037], [7.417, 7.464, 15.521], [9.028, 0.311, 14.841], [9.51, 9.506, 16.965], [6.212, 9.861, 17.158], [10.576, 4.029, 14.854], [1.946, 0.318, 12.243], [3.739, 0.087, 14.624], [1.736, 7.235, 17.44], [3.059, 8.601, 12.992], [7.388, 1.158, 18.976], [1.264, 3.508, 19.301], [3.967, 5.906, 16.272], [0.923, 6.092, 20.088], [3.032, 7.184, 20.897], [2.667, 7.704, 15.215], [6.882, 9.515, 14.948], [10.911, 8.862, 18.978]]}, "run_times": ["melt and quench of 2 cells with the learned potential PET-MAD, 64 runs (183 atoms): 2,870 to 6,989 s each on 4 vCPUs (AMD EPYC, Intel Xeon).", "r²SCAN relaxation, 127 runs (183 atoms): 169 to 1,057 s each on 16 vCPUs (AMD EPYC, Intel Xeon).", "HSE06 single point, 3 runs (183 atoms): 567 to 1,254 s each on 16 vCPUs (AMD EPYC, Intel Xeon)."]}